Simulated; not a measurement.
{"formula": "Ba2IrPtIn4", "space_group": "Amm2", "property": "surface energy and work function", "of": {"face": "(1 0 0)", "terminations": ["half a plane of In, with In at 0.91 Å and BaIr at 2.45 Å beneath it as cut", "half a plane of In, with BaPt at 1.59 Å beneath it as cut"]}, "method": {"name": "r²SCAN on a slab", "program": "dft", "known_error": "In our r²SCAN tests, work functions were 0.2 eV too low on average and up to 0.7 (37 faces of 16 crystals), and five elements' mean surface energies within 21% of measurement; compounds' are untested."}, "notes": ["The surface stress is rough: in our test on one face of a metal, it went from 0.8 to 1.9 N/m with the mesh and the thickness.", "The cut leaves half of one plane on each side, and a face that ends in a whole plane can have very different values.", "The cut breaks 17.1 Ba–In (3.60 to 3.75 Å), 7.6 Pt–In (2.82 to 2.84 Å), 5.7 In–In (3.11 to 3.19 Å) and 1.9 Ir–In (2.79 Å) bonds per nm², for the two new faces together.", "The slab's two sides differ, so its energy and stress are their means, and any pair of numbers is in the order of the terminations.", "The slab is bare and stoichiometric. A learned potential (PET-OMat) chose its cut and starting positions, from which r²SCAN relaxed it, with its middle held. A reconstruction may have been missed, and no other thickness was tried.", "The values leave out spin–orbit coupling."], "values": {"mean_surface_energy_J_per_m2": 0.86, "work_function_eV": [4.15, 3.34], "mean_tensile_surface_stress_averaged_over_directions_N_per_m": 0.5, "outer_atoms_move_out_from_slab_middle_A": [{"In": -0.01}, {"In": -0.2}]}, "structure": {"cell": {"a": 8.089, "b": 4.524, "c": 11.644}, "sites": [["Ba", "2a", 0, 0, 0], ["Ba", "2b", 0.5, 0, 0.1018], ["Ir", "2a", 0, 0, 0.2694], ["Pt", "2b", 0.5, 0, 0.8281], ["In", "4c", 0.1901, 0, 0.7177], ["In", "4c", 0.3031, 0, 0.3839]], "relaxed_in": "r²SCAN", "starting_structure": "a calculated one from the Open Quantum Materials Database", "slab": {"atoms": 32, "thickness_A": 16.2, "surface_cell": {"a": 6.25, "b": 9.05, "gamma": 111.2}}}, "ground_state": {"method": "r²SCAN", "program": "dft", "energy_above_hull_meV_per_atom": 0, "magnetic_order": "none"}, "notes_on_the_results": {"notes": ["Another cut of this face gives 0.82 J/m², as the mean of its two sides."]}, "run_times": {"this_property": ["The learned potential PET-OMat, first guess at the structure, which DFT may not use (8 atoms): 10 s on 4 vCPUs (AMD EPYC).", "The learned potential PET-OMat, screening and relaxations of candidate slabs, 3 runs (at most 112 atoms): from 22 s (1 face) to 2.2 min (13 faces) on 16 vCPUs, summing to 3.1 min.", "r²SCAN relaxation in a fixed cell, 5 runs (cell with vacuum): from 52 s (24 atoms, 40 k-points, 7 steps) to 2.9 min (40 atoms, 20 k-points, 7 steps) on 16 vCPUs (Intel Xeon), summing to 10 min.", "r²SCAN single point, 10 runs: from 15 s (8 atoms, 1,008 k-points) to 3.6 min (48 atoms, 42 k-points, cell with vacuum) on 16 vCPUs, summing to 15 min.", "Together these used 7.7 vCPU-hours.", "These runs were for 5 cuts of its faces together."]}}